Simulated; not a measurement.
{"material": "Cr₃Ge on AlSb(001)", "family": "metallic compounds on III–V and II–VI semiconductors", "design": {"semiconductor": "AlSb", "face": "(001)", "contact": "Cr3Ge"}, "name": "Cr₃Ge on AlSb(001)", "semiconductor": "AlSb", "semiconductor_face": "(001)", "contact": "Cr3Ge", "contact_structure": "A15", "contact_space_group": "Pm-3n", "spin": "none, so any magnetic order is left out", "terminating_element": null, "segregated_element": null, "method": "Periodic cells of alternating semiconductor and contact, each with two interfaces and its own orientation of the contact, which takes the strain. The learned potential PET-MAD chose each cell's endings and arrangement. Our DFT code then relaxed all but the semiconductor's middle in r²SCAN (PAW, 480 eV). A barrier joins r²SCAN's Fermi level to the bulk's HSE06 band edges through the electrostatic potential in that middle, with spin–orbit coupling in the valence edge. It and the interface energy are means of the cell's two interfaces. The interface energy is against the bulk semiconductor and the strained contact, whose strain energy is the learned potential's, at the chemical potentials given, which are in the middle of any range that is left free, and against the pure element for any added atoms. That with no reservoir has each cell at the potentials that favour it least, of those that the two crystals allow. A relaxation has settled once its forces are under 0.12 eV/Å and the next step promises under 0.03 eV, or once they are under 0.35 eV/Å and two steps have gained under 0.03 eV.", "check_against_measurements": {"summary": "This method failed its comparison with measurements on such contacts. Against 47 published barriers of cleanly laid contacts on III–V crystals, nearly all pure metals and two on an antimony-covered face, it was 0.30 eV off (root mean square), and 0.19 eV too low on average. The difference between two contacts on one crystal was 0.22 eV off, which is worse than the 0.17 eV of predicting none, though the difference between two semiconductors under one metal did beat that. These compounds, the ordered alloys and interface energies are unchecked. So these values are this method's, and aren't known to be a real contact's.", "properties": {}}, "notes": ["with one cell, the barrier is that of the arrangement found, and another search could give a different one", "every interface is clean and at 0 K; the search lets the outer 3 to 4 Å of each crystal mix, which for a reactive metal can take up most or all of the contact, as that may be only 11 Å thick", "the search is short and can miss the lowest arrangement, and the barriers have no image lowering or band bending", "the k-mesh is shifted to leave out the zone's centre, so states at a band's very edge aren't sampled; a negative barrier means that the Fermi level lies in the band, and its size is rough", "VASP supplied the band edges' small steps from the k-mesh to the true extrema, and the spin–orbit shift"], "caution": "Some of these results are doubtful; see the notes after them.", "electron_barrier_eV": 1.36, "hole_barrier_eV": 0.21, "hse06_band_gap_eV": 1.57, "interface_energy_J_per_m2": 1.65, "interface_energy_with_no_reservoir_J_per_m2": 1.79, "values_are": "means over the cells", "cells_without_a_result": 0, "barrier_standard_error_eV": 0.14, "barrier_standard_error_is": "from the 0.14 eV by which such a contact's cells usually scatter", "chemical_potentials_against_the_elements_eV": {"Al": -0.27, "Sb": -0.27, "Cr": -0.07, "Ge": -0.22}, "cells": [{"contact_face": "(100)", "contact_strains_percent": [-3.9, -3.9], "area_angstrom2": 38.2, "formula": "Al14Cr34Ge12Sb16", "electron_barrier_eV": 1.36, "hole_barrier_eV": 0.21, "interface_energy_J_per_m2": 1.65, "k_mesh": [4, 4, 1], "largest_force_eV_per_angstrom": 0.215, "relaxation_settled": true, "thickest_mixed_layer_angstrom": 0.0, "contact_atoms": 46, "contact_atoms_over_3.6_angstrom_from_the_semiconductors": 38, "structure_from_the_learned_potential": {"lattice_angstrom": [[4.37, 4.37, 0.0], [-4.37, 4.37, 0.0], [-0.004, -4.373, 37.769]], "species": ["Ge", "Ge", "Cr", "Cr", "Cr", "Cr", "Cr", "Cr", "Cr", "Cr", "Cr", "Cr", "Ge", "Ge", "Sb", "Sb", "Al", "Al", "Sb", "Sb", "Al", "Al", "Sb", "Sb", "Al", "Al", "Sb", "Sb", "Al", "Al", "Sb", "Sb", "Al", "Al", "Sb", "Sb", "Al", "Al", "Sb", "Sb", "Al", "Al", "Sb", "Sb", "Ge", "Ge", "Cr", "Cr", "Cr", "Cr", "Cr", "Cr", "Cr", "Cr", "Cr", "Cr", "Ge", "Ge", "Cr", "Cr", "Ge", "Ge", "Cr", "Cr", "Cr", "Cr", "Cr", "Cr", "Ge", "Ge", "Cr", "Cr", "Cr", "Cr", "Cr", "Cr"], "cartesian_positions_angstrom": [[-2.184, 4.365, -14.702], [2.186, 4.365, -14.702], [-1.05, 6.55, -14.622], [1.05, 6.55, -14.623], [-1.05, 2.18, -14.622], [1.05, 2.18, -14.623], [0.002, 4.367, -13.39], [-4.368, 4.367, -13.39], [2.186, 5.448, -12.482], [-2.185, 5.448, -12.482], [2.186, 3.28, -12.48], [-2.184, 3.28, -12.48], [-0.001, 2.179, -12.162], [-0.001, 6.55, -12.162], [2.18, 4.377, -10.064], [-2.191, 4.377, -10.064], [4.365, 4.368, -8.5], [-0.005, 4.368, -8.5], [0.001, 2.184, -6.956], [0.001, 6.554, -6.955], [-2.185, 2.185, -5.408], [2.185, 2.185, -5.408], [-2.185, 4.37, -3.863], [2.185, 4.37, -3.863], [0.0, 0.0, -2.318], [0.0, 4.37, -2.318], [0.0, 2.185, -0.772], [0.0, 6.555, -0.772], [2.185, 6.555, 0.772], [2.185, 2.185, 0.772], [-2.185, 4.37, 2.318], [2.185, 4.37, 2.318], [0.0, 0.0, 3.863], [0.0, 4.37, 3.863], [0.0, 2.185, 5.408], [0.0, 6.555, 5.408], [-2.186, 2.181, 6.951], [2.184, 2.183, 6.952], [-2.184, 4.367, 8.501], [2.185, 4.367, 8.501], [-0.0, -0.0, 10.045], [-0.001, 4.371, 10.045], [0.001, 6.553, 11.602], [0.001, 2.183, 11.602], [-2.188, 4.361, 13.701], [2.183, 4.361, 13.701], [-1.085, 6.548, 14.022], [-1.085, 2.178, 14.022], [1.081, 2.176, 14.024], [1.081, 6.546, 14.024], [-0.001, 4.364, 14.932], [-4.371, 4.364, 14.932], [-2.188, 5.412, 16.164], [2.182, 5.412, 16.164], [2.183, 3.316, 16.165], [-2.187, 3.316, 16.165], [-0.002, 2.179, 16.246], [-0.002, 6.549, 16.246], [-4.372, 4.362, 17.311], [-0.002, 4.362, 17.311], [-2.187, 4.363, 18.492], [2.183, 4.363, 18.492], [1.08, 6.547, 18.512], [1.08, 2.177, 18.512], [-1.086, 2.177, 18.511], [-1.086, 6.548, 18.511], [-4.372, 4.362, 19.656], [-0.002, 4.362, 19.656], [-0.003, 6.548, 20.819], [-0.003, 2.178, 20.819], [-2.188, 3.281, 20.8], [2.182, 3.281, 20.8], [-2.188, 5.446, 20.801], [2.182, 5.446, 20.801], [-4.372, 4.362, 21.997], [-0.002, 4.362, 21.997]]}, "structure_relaxed_in_r2scan": {"lattice_angstrom": [[4.37, 4.37, 0.0], [-4.37, 4.37, 0.0], [-0.004, -4.375, 37.748]], "species": ["Ge", "Ge", "Cr", "Cr", "Cr", "Cr", "Cr", "Cr", "Cr", "Cr", "Cr", "Cr", "Ge", "Ge", "Sb", "Sb", "Al", "Al", "Sb", "Sb", "Al", "Al", "Sb", "Sb", "Al", "Al", "Sb", "Sb", "Al", "Al", "Sb", "Sb", "Al", "Al", "Sb", "Sb", "Al", "Al", "Sb", "Sb", "Al", "Al", "Sb", "Sb", "Ge", "Ge", "Cr", "Cr", "Cr", "Cr", "Cr", "Cr", "Cr", "Cr", "Cr", "Cr", "Ge", "Ge", "Cr", "Cr", "Ge", "Ge", "Cr", "Cr", "Cr", "Cr", "Cr", "Cr", "Ge", "Ge", "Cr", "Cr", "Cr", "Cr", "Cr", "Cr"], "cartesian_positions_angstrom": [[-2.183, 4.368, -14.618], [2.187, 4.368, -14.618], [-1.043, 6.553, -14.609], [1.047, 6.553, -14.609], [-1.043, 2.183, -14.609], [1.047, 2.183, -14.609], [0.002, 4.368, -13.343], [-4.368, 4.368, -13.343], [2.187, 5.541, -12.394], [-2.183, 5.541, -12.394], [2.187, 3.197, -12.392], [-2.183, 3.197, -12.392], [0.002, 2.183, -12.137], [0.002, 6.553, -12.137], [2.185, 4.369, -10.015], [-2.185, 4.369, -10.015], [4.37, 4.369, -8.507], [-0.0, 4.368, -8.507], [0.001, 2.184, -6.954], [0.001, 6.554, -6.954], [-2.185, 2.185, -5.408], [2.185, 2.185, -5.408], [-2.185, 4.37, -3.863], [2.185, 4.37, -3.863], [0.0, 0.0, -2.318], [0.0, 4.37, -2.318], [0.0, 2.185, -0.772], [0.0, 6.555, -0.772], [2.185, 6.555, 0.772], [2.185, 2.185, 0.772], [-2.185, 4.37, 2.318], [2.185, 4.37, 2.318], [0.0, 0.0, 3.863], [0.0, 4.37, 3.863], [0.0, 2.185, 5.408], [0.0, 6.555, 5.408], [-2.185, 2.183, 6.95], [2.185, 2.184, 6.951], [-2.184, 4.368, 8.498], [2.186, 4.368, 8.498], [0.001, -0.002, 10.055], [0.001, 4.369, 10.054], [0.001, 6.552, 11.562], [0.001, 2.182, 11.562], [-2.188, 4.363, 13.685], [2.182, 4.363, 13.685], [-1.17, 6.549, 13.94], [-1.17, 2.179, 13.94], [1.166, 2.178, 13.945], [1.166, 6.548, 13.945], [-0.003, 4.364, 14.89], [-4.373, 4.364, 14.89], [-2.188, 5.409, 16.155], [2.182, 5.409, 16.155], [2.182, 3.317, 16.155], [-2.188, 3.317, 16.155], [-0.004, 2.178, 16.169], [-0.004, 6.548, 16.169], [-4.373, 4.363, 17.275], [-0.002, 4.363, 17.275], [-2.188, 4.363, 18.483], [2.182, 4.363, 18.483], [1.076, 6.548, 18.486], [1.076, 2.178, 18.486], [-1.082, 2.178, 18.486], [-1.082, 6.548, 18.486], [-4.373, 4.363, 19.648], [-0.003, 4.363, 19.647], [-0.003, 6.548, 20.812], [-0.003, 2.178, 20.812], [-2.188, 3.281, 20.81], [2.182, 3.281, 20.81], [-2.188, 5.444, 20.81], [2.183, 5.444, 20.81], [-4.373, 4.363, 22.021], [-0.003, 4.363, 22.021]]}}], "notes_on_the_results": {"notes": ["in cell 1 the two interfaces together are rich in the semiconductor's anions, as the search could choose among a face's endings and add atoms; a real contact with fewer to draw on could have another barrier", "the search could add or remove atoms at the chemical potentials given, as if from a reservoir, and the interface energy includes what that gained; had the two crystals been their only source, with pure elements left over, the same cells would give 1.79 J/m², or less if those elements reacted in turn"]}, "run_times": ["structure search with the learned potential PET-MAD (76 atoms): 749 s on 16 vCPUs (AMD EPYC).", "r²SCAN relaxation in our DFT code (76 atoms): 82 s on 16 vCPUs (Intel Xeon).", "r²SCAN single point in our DFT code (76 atoms): 224 s on 16 vCPUs (Intel Xeon)."]}